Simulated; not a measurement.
{"formula": "TlAg5Te4", "space_group": "Immm", "property": "Bader charges", "method": {"name": "r²SCAN+rVV10, with Bader's analysis of the density", "program": "our DFT code", "known_error": "In our tests on over 100 crystals, our DFT code's and VASP's mean charges of an element differed by 0.01 e in the median, and by about 0.3 e at most, in perchlorates, where our DFT code's match a calculation with all the electrons."}, "notes": ["Sites are numbered by element in the order of the structure's list, and are given only where an element's atoms differ by 0.05 e or more.", "A Bader charge is not an oxidation state: in a salt it's usually smaller, and in an alloy it also counts how the atoms share the space.", "Our own script averages the atoms' charges, and gives any maximum of the density on a bond between two like atoms of a non-metal or metalloid to those atoms.", "Electrons between the atoms, as in an electride, count as an atom's unless the density has a maximum there.", "The values leave out spin–orbit coupling."], "values": {"mean_charges_e": {"Tl": 0.46, "Ag": 0.18, "Te": -0.34}, "charges_of_unlike_sites_e": {"Te1": -0.3, "Te2": -0.37}, "mean_basin_volumes_Å3": {"Tl": 27.1, "Ag": 23.0, "Te": 32.7}}, "structure": {"cell": {"a": 4.258, "b": 8.433, "c": 15.204}, "sites": [["Tl", "2a", 0, 0, 0], ["Ag", "2d", 0.5, 0, 0.5], ["Ag", "8l", 0, 0.277, 0.3176], ["Te", "4h", 0, 0.2106, 0.5], ["Te", "4i", 0, 0, 0.2175]], "relaxed_in": "r²SCAN+rVV10", "starting_structure": "a calculated one from the Alexandria database"}, "ground_state": {"method": "r²SCAN+rVV10", "program": "our DFT code", "energy_above_hull_meV_per_atom": 81, "magnetic_order": "none"}, "run_times": {"this_property": ["Our DFT code, r²SCAN+rVV10 single point with Bader charges (10 atoms, 384 k-points): 13 s on 16 vCPUs (Intel Xeon)."]}}